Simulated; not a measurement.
{"formula": "Mg6IrPt5", "space_group": "Cmmm", "property": "relaxed structure and formation energy", "method": {"name": "r²SCAN", "program": "our DFT code", "known_error": "On alloys and other crystals with few anions or none in our tests, it missed measured formation enthalpies by 0.05 eV per atom and volumes by 1.5% on average. Its competing phases and elements may have used any of our builds. Put on one zero, their energies agreed within 0.13 meV per atom in nine of ten, but about one magnetic run in fifty ended in another state."}, "notes": ["A learned potential took the relaxation's first steps, and DFT finished it. No distortion of lower symmetry was looked for, except any that an order of spins or orbitals brings, so the crystal may be unstable against one.", "The values with spin–orbit coupling rest on a further run, with no atom moved. All the others leave it out. In our tests on six compounds, our DFT code and VASP differed by 0.01 eV per atom on average in the coupling's effect on the formation energy.", "The hull is built from a list of measured and predicted phases of these elements, in the same method. Most of those were relaxed by a learned potential and then loosely by DFT, which in a few left the potential's cell as it was.", "In our tests the cohesive energies of 22 transition metals missed by 0.4 eV per atom on average, and a compound carries its elements' errors in proportion.", "The states at the Fermi level are averaged over about 0.1 eV.", "A label such as Mg1 counts that element's sites, in the structure's order.", "The formation energy is relative to hcp Mg, fcc Ir and fcc Pt.", "Our list of phases has no other structure of this formula, so none was compared."], "values": {"formation_energy_eV_per_atom": -0.813, "energy_above_hull_meV_per_atom": 14, "cohesive_energy_eV_per_atom": 4.63, "band_gap_eV": 0.0, "states_at_fermi_level_per_eV_per_atom": 0.25, "unenhanced_sommerfeld_coefficient_mJ_per_K2_per_mol_of_atoms": 0.58, "density_g_per_cm3": 11.87, "volume_Å3_per_atom": 15.32, "magnetic_order": "none", "formation_energy_with_spin_orbit_eV_per_atom": -0.775, "band_gap_with_spin_orbit_eV": 0.0, "states_at_fermi_level_with_spin_orbit_per_eV_per_atom": 0.25, "dimensions_of_bonding": 3, "is_polar": false, "nearest_neighbours_Å": {"Mg–Ir": 2.7, "Mg–Pt": 2.71}, "neighbours": {"Mg1": "6 Pt (2 at 2.71, 2 at 2.73 and 2 at 2.74 Å), 2 Ir at 2.71 Å and 4 Mg at 2.99 Å", "Mg2": "1 Ir at 2.70 Å, 7 Pt (2 at 2.71, 2 at 2.72 and 3 at 2.73 Å) and 4 Mg (2 at 2.99 and 2 at 3.02 Å)", "Ir": "8 Mg (4 at 2.70 and 4 at 2.71 Å) and 4 Pt at 3.00 Å", "Pt1": "8 Mg (4 at 2.72 and 4 at 2.73 Å) and 4 Pt at 3.01 Å", "Pt2": "8 Mg (6 at 2.71 and 2 at 2.72 Å), 2 Ir at 3.00 Å and 2 Pt at 3.01 Å", "Pt3": "8 Mg (6 at 2.73 and 2 at 2.74 Å) and 4 Pt (2 at 2.99 and 2 at 3.01 Å)"}, "lowest_mixture_of_other_formulas": [{"formula": "MgPt", "space_group": "P4/mmm", "share_of_atoms": 0.833, "formation_energy_eV_per_atom": -0.912, "structure_is_by_analogy": true}, {"formula": "MgIr", "space_group": "Cmce", "share_of_atoms": 0.167, "formation_energy_eV_per_atom": -0.401, "structure_is_from": "the Materials Project"}], "energy_above_that_mixture_meV_per_atom": 14}, "structure": {"cell": {"a": 4.249, "b": 12.74, "c": 6.791}, "sites": [["Mg", "4k", 0, 0, 0.2472], ["Mg", "8n", 0, 0.3343, 0.2472], ["Ir", "2b", 0.5, 0, 0], ["Pt", "2c", 0.5, 0, 0.5], ["Pt", "4i", 0, 0.1665, 0], ["Pt", "4j", 0, 0.1677, 0.5]], "relaxed_in": "r²SCAN", "before_relaxation": {"source": "a guess, made by putting other elements into another crystal's structure, and relaxing or resizing it with learned potentials", "space_group": "Cmmm", "cell": {"a": 4.372, "b": 13.117, "c": 6.386}, "sites": [["Mg", "4k", 0, 0, 0.2484], ["Mg", "8n", 0, 0.3343, 0.2471], ["Ir", "2b", 0.5, 0, 0], ["Pt", "2c", 0.5, 0, 0.5], ["Pt", "4i", 0, 0.1658, 0], ["Pt", "4j", 0, 0.1685, 0.5]]}}, "notes_on_the_results": {"notes": ["No lower state came from starting with parallel or opposed spins."]}, "run_times": {"relaxation_and_ground_state": ["The learned potential PET-MAD, first guess at the structure, which DFT may not use (12 atoms): 11 s on 4 vCPUs (AMD EPYC).", "Our DFT code, r²SCAN single point, 7 runs (12 atoms): from 11 s (192 k-points, light settings) to 57 s (48 k-points, spin-polarised) on 4 vCPUs, summing to 3.8 min.", "Our DFT code, r²SCAN single point, 4 runs (24 atoms, spin-polarised, light settings): from 14 s (100 k-points) to 22 s (96 k-points) on 16 vCPUs (AMD EPYC), summing to 74 s.", "Our DFT code, r²SCAN relaxation, 2 runs (12 atoms): 8 s (192 k-points, 5 steps) and 22 s (480 k-points, 7 steps) on 16 vCPUs (AMD EPYC).", "Our DFT code, r²SCAN single point with band energies (12 atoms, 216 k-points, bands at 204 k-points): 10 s on 16 vCPUs (AMD EPYC).", "Our DFT code, r²SCAN single point with density of states (12 atoms, 144 k-points, 1,152-point k-mesh for the density of states): 12 s on 16 vCPUs (AMD EPYC).", "Our DFT code, r²SCAN+SOC single point with density of states (12 atoms, 144 k-points, 1,152-point k-mesh for the density of states): 38 s on 16 vCPUs (Intel Xeon).", "Together these used 60 vCPU-minutes."]}}